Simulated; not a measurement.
{"material": "amorphous Hf₅₇Al₃₁Zr₁₂ oxide", "family": "amorphous high-κ oxides", "design": {"base": "Hf", "second": "Zr", "second_percent": 12, "third": "Al", "third_percent": 31, "fourth": null, "fourth_percent": 0, "nitrogen": 0}, "nominal_atomic_percent": {"Al": 10.9, "Hf": 20.04, "O": 64.85, "Zr": 4.22}, "method": "One cell of this glass, which learned potentials quenched from the melt and DFT then relaxed. One cell's values scatter about the glass's. Springs kept the hot anions from pairing. So fast a quench leaves more disorder than a real glass has, and the composition may really crystallise or unmix. VASP then calculated the cells in r²SCAN+rVV10 at one k-point, without spin. A cell counts as relaxed if no force is over 0.15 eV/Å. A learned potential proposes how the ions follow a strain or a field, and directions in which it slides are pinned. That can leave one cell's modulus a fifth too high. The moduli are Voigt's averages, an upper bound. Neighbours are counted within 1.32 times the cation's usual distance to its three nearest anions, and their means are over the cations. The mean bond length averages each kind of bond's median. The formation energy is from the elements' crystals and molecules, whose runs had their own cutoff and k-meshes, with no correction. The electrons' responses are plain r²SCAN's. The spectrum is of independent electrons on a finer mesh, with the empty bands raised by HSE06's shift. Tauc's line is fitted where α is 30,000 to 200,000 per cm, and no gap is given where it ends well below the cells' lowest transitions. The index is at 633 nm, from ε∞ in a finite field, with that spectrum's dispersion.", "check_against_measurements": {"summary": "Against measurements on dense films and bulk glasses of oxides and oxynitrides, this method's mean error, and its root-mean-square error in a change, were: density 1% low and 5% (45 cases); Young's modulus 18% low and 21% (29 cases); index 1% high and 3% (34 cases); dielectric constant κ 3% low and 37% (76 cases); Tauc gap 13% low and 23% (31 cases, and 1 with no value). Over amorphous materials of all sorts, they were 1% high and 2% for 50 bond lengths, and 1% high and 13% for 53 coordination numbers. No formation energy or thermal conductivity was compared.", "properties": {"density": {"bar": "met", "least_change_taken_as_resolved": "12%"}, "Young's modulus": {"bar": "missed, with an error in a change of 21% (23% among films), against a bar of 11% and 64% for predicting no change", "least_change_taken_as_resolved": "26%"}, "refractive index": {"bar": "missed, with an error in a change of 4.1% among films, against a bar of 3.5% and 19% for predicting no change", "least_change_taken_as_resolved": "7%"}, "dielectric constant κ": {"bar": "missed, with an error in a change of 37% (45% among films), against a bar of 15% and 90% for predicting no change", "least_change_taken_as_resolved": "57%"}, "Tauc gap": {"bar": "missed, with an error in a change of 23%, against a bar of 9% and 39% for predicting no change", "least_change_taken_as_resolved": "26%"}, "mean bond length": {"bar": "missed, with an error in a change of 2.7% among films, against a bar of 2% and 22% for predicting no change", "least_change_taken_as_resolved": "4%"}, "mean coordination number": {"bar": "missed, with an error in a change of 13% (15% among films), against a bar of 10% and 69% for predicting no change", "least_change_taken_as_resolved": "17%"}}}, "atoms_in_the_cell": {"Al": 10, "Hf": 20, "O": 65, "Zr": 5}, "density_g_per_cm3": 7.453, "youngs_modulus_gpa": 129.729, "mean_coordination": 5.829, "mean_bond_length_angstrom": 2.048, "formation_energy_ev_per_atom": -3.57, "static_dielectric_constant": 17.705, "refractive_index": 2.014, "tauc_gap_ev": 5.416, "bulk_modulus_gpa": 125.64, "shear_modulus_gpa": 48.847, "electronic_dielectric_constant": 3.945, "hse06_gap_between_levels_at_gamma_ev": 5.288, "failures": [], "structure_from_the_learned_potential": {"cubic_cell_side_angstrom": 10.618, "positions_angstrom": {"Al": [[0.395, 0.159, 2.931], [0.251, 4.549, 7.02], [0.258, 7.878, 4.761], [6.853, 9.446, 0.982], [9.001, 8.49, 2.859], [10.569, 4.807, 4.15], [3.181, 10.505, 4.012], [1.023, 9.009, 0.136], [7.475, 6.383, 1.124], [10.432, 6.17, 1.793]], "Hf": [[6.814, 3.755, 10.233], [8.031, 5.515, 6.948], [2.088, 6.228, 10.298], [2.678, 2.824, 3.519], [3.486, 4.598, 7.912], [0.421, 1.027, 8.079], [4.911, 4.966, 2.091], [3.874, 10.12, 9.586], [7.074, 0.981, 8.611], [5.112, 1.587, 1.319], [8.92, 2.184, 5.873], [3.634, 1.418, 6.856], [1.252, 8.665, 7.446], [6.365, 0.645, 4.179], [8.581, 2.993, 2.749], [5.993, 6.85, 9.148], [9.336, 0.683, 0.654], [5.031, 9.184, 6.847], [5.716, 3.675, 5.586], [9.752, 3.924, 9.994]], "O": [[1.004, 10.551, 6.625], [0.474, 9.794, 9.207], [1.298, 7.212, 8.801], [6.925, 7.784, 0.124], [9.751, 5.022, 8.311], [3.53, 6.306, 1.122], [7.608, 3.458, 6.575], [10.067, 8.305, 6.332], [8.94, 7.102, 1.805], [6.301, 9.387, 5.103], [2.801, 8.737, 0.071], [8.513, 9.629, 1.647], [7.719, 10.616, 10.183], [6.956, 9.901, 7.449], [3.081, 9.353, 7.843], [5.165, 8.617, 8.853], [1.818, 7.684, 5.615], [8.344, 5.105, 0.161], [9.609, 1.215, 2.596], [6.731, 0.741, 2.189], [5.983, 8.558, 2.521], [3.317, 0.983, 0.326], [1.317, 2.643, 1.978], [4.334, 1.048, 3.243], [0.122, 2.011, 10.045], [8.989, 0.724, 7.452], [4.659, 7.56, 5.746], [6.314, 3.377, 1.649], [5.844, 5.498, 0.222], [3.812, 10.353, 5.621], [2.381, 1.552, 8.502], [4.725, 3.099, 7.511], [4.275, 6.589, 3.424], [7.25, 2.623, 4.209], [1.741, 0.832, 3.772], [8.141, 2.75, 9.016], [0.788, 7.431, 0.888], [1.799, 4.607, 4.076], [6.705, 5.02, 8.471], [7.302, 7.324, 7.426], [0.274, 6.573, 3.579], [6.634, 5.947, 2.641], [3.73, 3.271, 1.489], [1.876, 5.101, 6.844], [2.972, 9.073, 3.071], [5.151, 9.951, 0.609], [0.495, 5.026, 0.452], [5.012, 0.484, 8.162], [10.597, 2.79, 7.057], [9.941, 3.05, 4.406], [4.333, 5.14, 6.136], [8.315, 0.393, 4.961], [4.015, 6.186, 8.94], [2.832, 2.521, 5.496], [2.366, 4.217, 9.609], [5.552, 1.621, 5.728], [8.229, 7.998, 4.381], [4.563, 3.897, 3.848], [9.876, 5.296, 5.762], [10.466, 9.223, 3.638], [8.634, 2.633, 0.755], [0.515, 10.347, 1.186], [5.828, 1.999, 10.052], [9.629, 4.688, 2.611], [6.813, 5.534, 5.312]], "Zr": [[3.038, 6.132, 5.038], [8.291, 9.333, 6.125], [6.188, 7.302, 4.283], [4.076, 8.225, 1.781], [2.095, 2.553, 0.214]]}}, "structure_relaxed_by_dft": {"cubic_cell_side_angstrom": 10.593, "positions_angstrom": {"Al": [[0.392, 0.186, 2.926], [0.25, 4.559, 6.996], [0.281, 7.871, 4.74], [6.843, 9.456, 0.997], [8.999, 8.463, 2.855], [10.542, 4.802, 4.124], [3.177, 10.479, 3.993], [1.017, 9.0, 0.143], [7.461, 6.368, 1.114], [10.413, 6.161, 1.775]], "Hf": [[6.785, 3.752, 10.196], [8.011, 5.494, 6.921], [2.09, 6.216, 10.261], [2.67, 2.828, 3.519], [3.483, 4.567, 7.888], [0.404, 1.033, 8.072], [4.897, 4.957, 2.091], [3.845, 10.124, 9.569], [7.044, 0.992, 8.576], [5.102, 1.581, 1.318], [8.894, 2.159, 5.847], [3.602, 1.363, 6.849], [1.25, 8.656, 7.424], [6.361, 0.608, 4.172], [8.528, 3.007, 2.734], [5.974, 6.844, 9.136], [9.295, 0.694, 0.664], [5.02, 9.144, 6.837], [5.692, 3.624, 5.584], [9.731, 3.919, 9.958]], "O": [[1.03, 10.564, 6.602], [0.477, 9.768, 9.18], [1.308, 7.191, 8.757], [6.894, 7.78, 0.133], [9.716, 5.028, 8.281], [3.521, 6.288, 1.12], [7.59, 3.439, 6.561], [10.065, 8.291, 6.312], [8.921, 7.09, 1.787], [6.291, 9.337, 5.107], [2.794, 8.716, 0.062], [8.511, 9.603, 1.65], [7.692, 0.009, 10.156], [6.927, 9.879, 7.454], [3.08, 9.368, 7.802], [5.122, 8.584, 8.838], [1.833, 7.686, 5.597], [8.319, 5.099, 0.143], [9.571, 1.23, 2.601], [6.735, 0.714, 2.164], [5.971, 8.56, 2.522], [3.297, 0.972, 0.375], [1.308, 2.636, 1.983], [4.349, 1.04, 3.242], [0.109, 2.004, 10.024], [8.966, 0.722, 7.452], [4.64, 7.518, 5.745], [6.313, 3.364, 1.66], [5.83, 5.491, 0.227], [3.811, 10.31, 5.59], [2.386, 1.511, 8.536], [4.711, 3.056, 7.512], [4.277, 6.566, 3.421], [7.225, 2.577, 4.214], [1.747, 0.845, 3.769], [8.122, 2.759, 8.991], [0.79, 7.42, 0.876], [1.79, 4.599, 4.05], [6.675, 5.02, 8.434], [7.284, 7.33, 7.361], [0.278, 6.57, 3.557], [6.632, 5.931, 2.632], [3.727, 3.275, 1.467], [1.879, 5.102, 6.805], [2.955, 9.05, 3.053], [5.139, 9.944, 0.6], [0.496, 5.018, 0.457], [4.998, 0.481, 8.151], [10.573, 2.797, 7.05], [9.906, 3.06, 4.397], [4.337, 5.105, 6.13], [8.303, 0.363, 4.961], [4.005, 6.145, 8.939], [2.852, 2.528, 5.501], [2.303, 4.201, 9.546], [5.552, 1.571, 5.741], [8.221, 7.965, 4.368], [4.556, 3.87, 3.835], [9.85, 5.3, 5.734], [10.456, 9.215, 3.628], [8.61, 2.642, 0.747], [0.517, 10.345, 1.184], [5.799, 1.999, 10.025], [9.595, 4.688, 2.592], [6.786, 5.493, 5.293]], "Zr": [[3.039, 6.118, 5.045], [8.262, 9.275, 6.142], [6.186, 7.261, 4.281], [4.075, 8.21, 1.769], [2.089, 2.55, 0.218]]}}, "run_times": ["melt and quench on the learned potential PET-MAD-S 1.6 (with VASP's single points, to correct its pressure), 6 runs (97 to 102 atoms): 7,576 to 8,475 s each on 4 vCPUs (AMD EPYC).", "r²SCAN+rVV10 relaxation in VASP, 6 runs (97 to 102 atoms): 282 to 1,108 s each on 16 vCPUs (AMD EPYC, Intel Xeon).", "r²SCAN response to a field in VASP, 4 runs (97 to 102 atoms): 874 to 1,851 s each on 16 vCPUs (AMD EPYC, Intel Xeon).", "r²SCAN+rVV10 force constants in VASP, 4 runs (97 to 102 atoms): 512 to 4,314 s each on 16 vCPUs (AMD EPYC, Intel Xeon).", "r²SCAN+rVV10 elastic constants in VASP, 6 runs (97 to 102 atoms): 916 to 1,332 s each on 16 vCPUs (AMD EPYC, Intel Xeon).", "HSE06 levels in VASP, 4 runs (97 to 102 atoms): 140 to 232 s each on 16 vCPUs (AMD EPYC, Intel Xeon).", "r²SCAN optical spectrum in VASP, 4 runs (97 to 102 atoms): 481 to 895 s each on 16 vCPUs (AMD EPYC)."]}